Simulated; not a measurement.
{"formula": "Ca2Ag3Zn", "space_group": "Fmmm", "property": "relaxed structure and formation energy", "method": {"name": "r²SCAN", "program": "dft", "known_error": "On alloys and other crystals with few anions or none in our tests, it missed measured formation enthalpies by 0.05 eV per atom and volumes by 1.5% on average. Its competing phases and elements may have used any of our builds. Put on one zero, their energies agreed within 0.13 meV per atom in nine of ten, but about one magnetic run in fifty ended in another state."}, "notes": ["A learned potential took the relaxation's first steps, and DFT finished it. No distortion of lower symmetry was looked for, except any that an order of spins or orbitals brings, so the crystal may be unstable against one.", "The hull is built from a list of measured and predicted phases of these elements, in the same method. Most of those were relaxed by a learned potential and then loosely by DFT, which in a few left the potential's cell as it was.", "In our tests the cohesive energies of 22 transition metals missed by 0.4 eV per atom on average, and a compound carries its elements' errors in proportion.", "The states at the Fermi level are averaged over about 0.1 eV.", "A label such as Ca1 counts that element's sites, in the structure's order.", "The formation energy is relative to fcc Ca, fcc Ag and hcp Zn."], "structure": {"cell": {"a": 7.418, "b": 9.254, "c": 16.072}, "sites": [["Ca", "8f", 0.25, 0.25, 0.25], ["Ca", "8g", 0.2477, 0, 0], ["Ag", "8i", 0, 0, 0.1713], ["Ag", "16m", 0, 0.243, 0.4145], ["Zn", "8i", 0, 0, 0.333]], "relaxed_in": "r²SCAN", "before_relaxation": {"source": "a calculated one from the Alexandria database", "space_group": "Fmmm", "cell": {"a": 7.374, "b": 9.363, "c": 16.334}, "sites": [["Ca", "8f", 0.25, 0.25, 0.25], ["Ca", "8g", 0.2473, 0, 0], ["Ag", "8i", 0, 0, 0.1712], ["Ag", "16m", 0, 0.2429, 0.4147], ["Zn", "8i", 0, 0, 0.3329]]}}, "values": {"formation_energy_eV_per_atom": -0.261, "energy_above_hull_meV_per_atom": 33, "cohesive_energy_eV_per_atom": 2.64, "band_gap_eV": 0.0, "states_at_fermi_level_per_eV_per_atom": 0.48, "unenhanced_sommerfeld_coefficient_mJ_per_K2_per_mol_of_atoms": 1.12, "density_g_per_cm3": 5.65, "volume_Å3_per_atom": 22.98, "magnetic_order": "none", "dimensions_of_bonding": 3, "is_polar": false, "nearest_neighbours_Å": {"Ag–Zn": 2.6, "Ca–Ag": 3.22}, "neighbours": {"Ca1": "8 Ag (4 at 3.22 and 4 at 3.23 Å), 4 Zn at 3.25 Å and 2 Ca at 3.71 Å", "Ca2": "10 Ag (4 at 3.23, 4 at 3.30 and 2 at 3.31 Å), 2 Zn at 3.27 Å and 2 Ca at 3.67 and 3.74 Å", "Ag1": "1 Zn at 2.60 Å, 2 Ag at 2.75 Å and 6 Ca (4 at 3.22 and 2 at 3.31 Å)", "Ag2": "1 Zn at 2.60 Å, 2 Ag at 2.75 Å and 6 Ca (4 at 3.23 and 2 at 3.30 Å)", "Zn": "3 Ag at 2.60 Å and 6 Ca (4 at 3.25 and 2 at 3.27 Å)"}, "lowest_mixture_of_other_formulas": [{"formula": "CaAg2", "space_group": "Imma", "share_of_atoms": 0.667, "formation_energy_eV_per_atom": -0.28, "structure_is_from": "the Materials Project"}, {"formula": "Ca2AgZn3", "space_group": "Cm", "share_of_atoms": 0.333, "formation_energy_eV_per_atom": -0.309, "structure_is_from": "the Materials Project"}], "energy_above_that_mixture_meV_per_atom": 28}, "notes_on_the_results": {"notes": ["The crystal lies 33 meV per atom above another structure of this formula, one from OQMD in space group Cm. That structure has a formation energy of −0.294 eV per atom and 22.4 Å³ per atom, and is listed with 6 atoms in its primitive cell. On its own mesh of k-points, that structure's gap is zero in r²SCAN.", "No lower state came from starting with parallel or opposed spins."]}, "run_times": {"relaxation_and_ground_state": ["The learned potential PET-MAD, first guess at the structure, which DFT may not use (12 atoms): 14 s on 4 vCPUs (AMD EPYC).", "r²SCAN single point, 6 runs (12 atoms): from 17 s (128 k-points, light settings) to 36 s (128 k-points, spin-polarised, light settings) on 4 vCPUs, summing to 2.4 min.", "r²SCAN single point, 5 runs: from 7 s (12 atoms, 320 k-points) to 64 s (24 atoms, 64 k-points, spin-polarised, light settings) on 16 vCPUs, summing to 2.6 min.", "r²SCAN relaxation (12 atoms, 189 k-points, 4 steps): 8 s on 16 vCPUs (AMD EPYC).", "r²SCAN single point with band energies (12 atoms, 189 k-points, bands at 137 k-points): 17 s on 16 vCPUs (AMD EPYC).", "Together these used 60 vCPU-minutes."]}}